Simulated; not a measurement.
{"formula": "Ba6AgZn2", "space_group": "Immm", "property": "relaxed structure and formation energy", "method": {"name": "r²SCAN", "program": "dft", "known_error": "On alloys and other crystals with few anions or none in our tests, it missed measured formation enthalpies by 0.05 eV per atom and volumes by 1.5% on average. Its competing phases and elements may have used any of our builds. Put on one zero, their energies agreed within 0.13 meV per atom in nine of ten, but about one magnetic run in fifty ended in another state."}, "notes": ["The hull is built from a list of measured and predicted phases of these elements, in the same method. Most of those were relaxed by a learned potential and then loosely by DFT, which in a few left the potential's cell as it was.", "In our tests the cohesive energies of 22 transition metals missed by 0.4 eV per atom on average, and a compound carries its elements' errors in proportion.", "The states at the Fermi level are averaged over about 0.1 eV.", "A label such as Ba1 counts that element's sites, in the structure's order.", "The formation energy is relative to bcc Ba, fcc Ag and hcp Zn.", "Our list of phases has no other structure of this formula, so none was compared.", "r²SCAN can give a metal moments that are too large, or that the real one lacks, and can choose the wrong order."], "values": {"formation_energy_eV_per_atom": -0.108, "energy_above_hull_meV_per_atom": 50, "cohesive_energy_eV_per_atom": 2.11, "band_gap_eV": 0.0, "states_at_fermi_level_per_eV_per_atom": 0.69, "unenhanced_sommerfeld_coefficient_mJ_per_K2_per_mol_of_atoms": 1.62, "density_g_per_cm3": 4.47, "volume_Å3_per_atom": 43.86, "magnetic_order": "ferrimagnetic", "kind_of_order_is_decided_in_this_method": true, "net_moment_μB_per_formula_unit": 0.05, "dimensions_of_bonding": 3, "is_polar": false, "nearest_neighbours_Å": {"Zn–Zn": 2.45, "Ba–Zn": 3.37, "Ba–Ag": 3.51}, "neighbours": {"Ba1": "2 Ag at 3.51 and 3.65 Å, 2 Zn at 3.52 and 4.13 Å and 9 Ba at 4.14 to 4.45 Å", "Ba2": "3 Zn (1 at 3.55 and 2 at 3.61 Å), 1 Ag at 3.59 Å and 9 Ba at 3.97 to 4.45 Å", "Ba3": "3 Zn (1 at 3.37 and 2 at 3.47 Å), 10 Ba at 3.90 to 4.45 Å and 1 Ag at 4.17 Å", "Ag1": "8 Ba (4 at 3.59 and 4 at 3.65 Å)", "Ag2": "8 Ba (4 at 3.51 and 4 at 4.17 Å)", "Zn1": "1 Zn at 2.45 Å and 8 Ba (2 at 3.37, 4 at 3.61 and 2 at 4.13 Å)", "Zn2": "8 Ba (4 at 3.47, 2 at 3.52 and 2 at 3.55 Å)"}, "shortest_distances_of_other_pairs_Å": {"Ag–Zn": 3.89}, "lowest_mixture_of_other_formulas": [{"formula": "Ba2Zn", "space_group": "I4/mmm", "share_of_atoms": 0.667, "formation_energy_eV_per_atom": -0.149, "structure_is_from": "the Materials Project"}, {"formula": "BaAg", "space_group": "Pnma", "share_of_atoms": 0.222, "formation_energy_eV_per_atom": -0.267, "structure_is_from": "the Materials Project"}, {"formula": "Ba", "share_of_atoms": 0.111}], "energy_above_that_mixture_meV_per_atom": 50}, "structure": {"cell": {"a": 11.5, "b": 11.688, "c": 11.748}, "sites": [["Ba", "8l", 0, 0.2575, 0.1763], ["Ba", "8m", 0.2607, 0, 0.1688], ["Ba", "8n", 0.3205, 0.333, 0], ["Ag", "2a", 0, 0, 0], ["Ag", "2d", 0.5, 0, 0.5], ["Zn", "4h", 0, 0.3952, 0.5], ["Zn", "4i", 0, 0, 0.331]], "relaxed_in": "r²SCAN", "before_relaxation": {"source": "a calculated one from the Alexandria database", "space_group": "Immm", "cell": {"a": 11.505, "b": 11.689, "c": 11.748}, "sites": [["Ba", "8l", 0, 0.2587, 0.1841], ["Ba", "8m", 0.2577, 0, 0.1704], ["Ba", "8n", 0.3115, 0.3317, 0], ["Ag", "2a", 0, 0, 0], ["Ag", "2d", 0.5, 0, 0.5], ["Zn", "4h", 0, 0.3921, 0.5], ["Zn", "4i", 0, 0, 0.3389]]}}, "notes_on_the_results": {"notes": ["DFT reaches this structure both by itself and after a learned potential has taken the relaxation's first steps. No distortion of lower symmetry was looked for, except any that an order of spins or orbitals brings, so the crystal may be unstable against one."]}, "run_times": {"relaxation_and_ground_state": ["The learned potential PET-MAD, first guess at the structure, which DFT may not use (18 atoms): 16 s on 4 vCPUs (Intel Xeon).", "r²SCAN single point, 3 runs (18 atoms): from 30 s (45 k-points, light settings) to 4.1 min (16 k-points, spin-polarised) on 4 vCPUs (Intel Xeon), summing to 6.2 min.", "r²SCAN single point, 11 runs (spin-polarised): from 30 s (18 atoms, 45 k-points, light settings) to 13 min (36 atoms, 32 k-points, light settings) on 16 vCPUs (Intel Xeon), summing to 37 min.", "r²SCAN relaxation, 9 runs (spin-polarised): from 42 s (18 atoms, 3×3×3 k-mesh, 5 steps) to 22 min (72 atoms, 15 k-points, 8 steps) on 16 vCPUs (Intel Xeon), summing to 64 min.", "r²SCAN single point (36 atoms, 32 k-points, spin-polarised, light settings): 8.9 min on 16 vCPUs (Intel Xeon).", "r²SCAN single point with band energies (18 atoms, 108 k-points, bands at 51 k-points, spin-polarised): 71 s on 16 vCPUs (AMD EPYC).", "Together these used 30 vCPU-hours."]}}